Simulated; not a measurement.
{"formula": "MnTi2O4", "space_group": "I4_1/a", "property": "band gap", "method": {"name": "HSE06, without phonons or spin–orbit coupling", "program": "dft", "known_error": "In our tests on 44 magnetic insulators of 3d metals, HSE06 missed the measured gap, mostly an edge of absorption, by 0.7 eV on average, and was usually too wide."}, "notes": ["The least direct gap is taken within one spin.", "HSE06 can hold up moments and open a false gap in a compound that is really a metal, as many with one d electron or a mixed valence are.", "Coordinates of k are in the reciprocal axes of the conventional cell.", "The remaining notes are on the crystal's structure and ground state.", "r²SCAN+U can choose the wrong magnetic order, or give one to a crystal that really has none.", "With a U, an order of the d orbitals can distort a crystal far more than it really does."], "caution": "The crystal's structure or ground state is in some doubt; see the notes after the results.", "structure": {"origin_choice": 2, "cell": {"a": 6.106, "c": 8.739}, "sites": [["Mn", "4a", 0, 0.25, 0.125], ["Ti", "8d", 0, 0, 0.5], ["O", "16f", 0.0119, 0.026, 0.7404]], "relaxed_in": "r²SCAN+U (U = 1.7 eV on Mn and 1.4 eV on Ti)", "starting_structure": "a calculated one from the Materials Project"}, "values": {"band_gap_eV": 1.55, "gap_type": "indirect", "valence_top_at": "zone-boundary point k = (0, 0, 1)", "conduction_bottom_at": "Γ", "least_direct_gap_eV": 1.69, "least_direct_gap_at": "Γ", "sizes_of_the_largest_moments_within_atomic_spheres_μB": {"Mn": 4.08, "Ti": 0.67}}, "ground_state": {"method": "r²SCAN+U", "program": "dft", "energy_above_hull_meV_per_atom": 0, "band_gap_eV": 0.75, "magnetic_order": "ferrimagnetic", "kind_of_order_is_decided_in_this_method": false}, "notes_on_the_results": {"notes": ["Both edges belong to the minority spin.", "The remaining notes are on the crystal's structure and ground state.", "The crystal's relaxation began in space group Fd-3m with 14 atoms in the primitive cell, and didn't keep that symmetry.", "The lowest calculated mixture of competing phases rests on the fitted energy of Mn, with which that metal's compounds are usually off by 0.1 eV for each of its atoms, and seldom by over 0.3. Alloys and other metal-rich compounds of Mn are left out in r²SCAN+U, and one of them might lower the mixture.", "The magnetic order is undecided, since the lowest states are too close to rank with confidence.", "The gap depends on the order: in r²SCAN+U and on the same k-points, another state, with opposed spins and no net moment, has a gap that is 0.22 eV wider."]}, "run_times": {"this_property": ["HSE06 single point (14 atoms, 48 k-points, spin-polarised): 3.7 min on 16 vCPUs (Intel Xeon)."]}}